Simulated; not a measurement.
{"formula": "CaAuSi", "space_group": "P6_3/mmc", "property": "optical response and colour of a metal", "method": {"name": "r²SCAN", "program": "dft", "known_error": "In our tests on 21 metals, its reflectance near 633 nm missed the measured one by 4 percentage points in the median, but by 19 to 28 in copper, TiN and AuAl₂, and in an earlier test by 38 in VN."}, "notes": ["The spectrum is that of independent particles, without local fields or spin–orbit coupling. The free electrons' damping isn't calculated, but taken as 0.1 eV. The transitions between bands are smeared by 0.1 eV, and their lifetimes, which would smooth peaks and dips, are left out.", "A reflectance is a flat surface's at normal incidence, and the colour is that of its mirror reflection in daylight. They and ε are means over polarisations. The film is free-standing and has that mean ε, and the sunlight is AM1.5G. The sphere is far smaller than the wavelength, and a value for a range is a mean over photon energy. The dip is the lowest clear local minimum from 390 to 750 nm, and its place is only rough.", "r²SCAN puts the filled d bands of Au too high, so any transitions from them begin too low, in a true metal by some tenths of an eV. These are the figures of the magnetic order that is given, and can change much with that order. The plasma energy and colour can be far off if the moments are false.", "The lowest plasmon is taken as the first energy at which ε₁ rises through zero with an ε₂ under 2, or under 5 if that zero is sharp. The strongest peak of energy loss can lie far higher."], "caution": "The crystal's structure or ground state is in some doubt; see the notes after the results.", "values": {"unscreened_plasma_energy_of_free_electrons_eV": 5.21, "least_unscreened_plasma_energy_over_polarisations_eV": 3.32, "polarisation_of_plasmon_and_onset": "across c", "lowest_plasmon_eV": 3.41, "interband_onset_eV": null, "width_of_clear_window_above_plasmon_eV": 0.0, "reflectance_percent": {"450 nm": 57, "550 nm": 48, "633 nm": 56, "650 nm": 58}, "permittivity_at_633_nm": {"ε1": -7.4, "ε2": 9.6}, "dip_in_reflectance": {"wavelength_nm": 550, "reflectance_percent": 48}, "interband_ε2": {"0.5 eV": 5.7, "0.75 eV": 5.4, "1 eV": 13, "1.25 eV": 27, "1.5 eV": 24, "2 eV": 8.9, "3 eV": 3.5, "5 eV": 7.6}, "plasmonic_quality_−ε1/ε2_at_633_nm": 0.77, "colour_CIELAB": {"L*": 76, "a*": 6, "b*": -6, "C*": 8}, "sunlight_absorbed_by_an_opaque_piece_percent": 42, "daylight_through_a_10_nm_film_percent": 40, "width_of_hyperbolic_range_eV": 0.09, "absorption_of_a_small_sphere_in_water_um2_per_um3": {"400 to 700 nm": 29, "700 to 1350 nm": 7.0}, "mean_interband_ε2_from_800_to_2500_nm": 16}, "structure": {"cell": {"a": 4.235, "c": 8.466}, "sites": [["Ca", "2a", 0, 0, 0], ["Au", "2c", "1/3", "2/3", 0.25], ["Si", "2d", "1/3", "2/3", 0.75]], "relaxed_in": "r²SCAN", "starting_structure": "a calculated one from the Alexandria database"}, "ground_state": {"method": "r²SCAN", "program": "dft", "energy_above_hull_meV_per_atom": 39, "magnetic_order": "ferromagnetic"}, "notes_on_the_results": {"notes": ["The free electrons' plasma energy is 5.21 eV (5.9 across c and 3.3 along c). The plasmon is given for light polarised across c, where the crystal conducts best. That polarisation's ε₁ first rises through zero at 1.05 eV, but with an ε₂ of 20 that is too damped to count as a plasmon. The lowest zero that is sharp, or has little loss, is the plasmon at 3.41 eV. By axis, the lowest plasmons are: 3.41 eV (a zero at 1.05 eV is too damped) across c and 0.79 eV along c.", "Up to 8 eV, the mean ε₂ of the transitions between bands has local peaks of 27 at 1.3 eV and 8.1 at 4.4 eV. For light polarised across c, the ε₂ of the transitions between bands is already over 1 at 0.3 eV, the lowest energy that is looked at, so no onset is given. It is over 1 at the plasmon, so no clear window, in which it would stay under 1, opens there.", "At 633 nm, by axis, ε is −12 + 12i across c and 1.4 + 5.6i along c. Depending on the polarisation, it reflects 70% across c and 28% along c, a contrast of 42 points.", "Between 0.5 and 5 eV, a small sphere of it in water absorbs with its most prominent peak at 3.14 eV, where its cross-section for each volume is 112 μm² per μm³ and ε is −3.2 + 2.1i for the polarisation that absorbs most. The sphere's plasmon needs ε₁ near −3.5 and a small ε₂.", "From 0.83 eV to 0.92 eV the crystal is hyperbolic: ε₁ is negative for one polarisation and positive for another, and in both larger in size than ε₂. The loss matters least at 0.86 eV, where ε is −23 + 14i across c and 5.3 + 3.0i along c. Its lower end is set by the positive ε₁, and just beyond it ε is 2.0 + 2.8i along c. Its upper end is set by the negative ε₁, and just beyond it ε is −14 + 14i across c.", "The remaining notes are on the crystal's structure and ground state.", "The crystal lies 39 meV per atom above another structure of this formula, one from OQMD in space group Imm2.", "DFT often gives a metal weak moments that the real one lacks, so this one's may not be real."]}, "run_times": {"this_property": ["r²SCAN single point with independent-particle optics (6 atoms, 864 k-points, 82 bands, k·p interpolation between the k-points, spin-polarised): 2.4 min on 4 vCPUs (Intel Xeon)."]}}